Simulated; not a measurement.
{"formula": "Cs2MnSn3O8", "space_group": "R3m", "property": "magnetocrystalline anisotropy and orbital moments", "method": {"name": "r²SCAN with spin–orbit coupling, in the projected form, by second variation", "program": "dft", "known_error": "On insulators with first-row d³ or high-spin d⁵ ions in our tests, it missed the measured anisotropy by up to 0.35 meV per magnetic atom. On eight of those in the DFT code, second variation missed by up to 0.13 meV, which was half of that crystal's measured value, and gave the wrong sign for one with a tiny anisotropy. r²SCAN has no unique form for spins that can tilt. On 60 random magnets with small cells, in the DFT code but with older PAW data and coarser k-meshes, the spin–orbit part in its multicollinear form, which we trust less, differed from the projected form's by a median of 21%, and had the other sign for 6. In the projected form, second variation came within 10% of self-consistent runs for 56 of the 58 of those that had both."}, "notes": ["These values belong to the calculated collinear order, which may well not be the real one, and another order would have others.", "The anisotropy is for 0 K, and includes the dipolar energy.", "An element's sites are numbered as they come in the structure.", "The remaining notes are on the crystal's structure and ground state.", "In our tests on oxides of divalent Mn or Ni, the gap in r²SCAN with a U was mostly too narrow, by up to 1.8 eV.", "r²SCAN+U can choose the wrong magnetic order, or give one to a crystal that really has none."], "structure": {"cell": {"a": 6.395, "c": 21.647}, "sites": [["Cs", "3a", 0, 0, 0], ["Cs", "3a", 0, 0, 0.353], ["Mn", "3a", 0, 0, 0.5148], ["Sn", "9b", 0.1662, 0.8338, 0.8348], ["O", "3a", 0, 0, 0.2184], ["O", "3a", 0, 0, 0.7841], ["O", "9b", 0.1597, 0.8403, 0.1217], ["O", "9b", 0.1783, 0.8217, 0.5512]], "relaxed_in": "r²SCAN+U (U = 1.7 eV on Mn)", "starting_structure": "a guess, made by putting other elements into another crystal's structure, and relaxing or resizing it with learned potentials"}, "values": {"anisotropy_constant_MJ_per_m3": 0.018, "anisotropy_energy_meV_per_magnetic_atom": 0.028, "easy_axis": "b", "hard_axis": "[212]", "direction_is_clear_of_the_known_error": false}, "ground_state": {"method": "r²SCAN+U", "program": "dft", "energy_above_hull_meV_per_atom": 0, "magnetic_order": "antiferromagnetic"}, "notes_on_the_results": {"notes": ["In the calculated order, spins are opposed in 2/3 of the Mn–Mn pairs at 6.39 Å and in 1/3 at 8.11 Å. The real crystal's pattern can be another.", "Spin–orbit coupling is added to the collinear state by second variation. In r²SCAN the spin moments within atomic spheres are Mn ±4.16, O4 ±0.03 μB. This calculation leaves out the U, so its moments and gap differ from the ground state's. Without spin–orbit coupling, and on a rough k-mesh, the gap is about 0.7 eV.", "The easiest direction comes out as b. Spins along [1 0.50 −0.07] cost 0.0283 meV per magnetic atom more, and along [212], the hardest, 0.0405. The barrier between the first two is K = 0.0177 MJ/m³. K is less than semilocal functionals usually miss by in an insulator, so which direction is easier isn't settled. The order has less symmetry than the crystal, and this is for the domain whose spins are reversed by the shortest step along [110] and kept by that along b.", "In meV per magnetic atom, the energy along [1 0.50 −0.07] less that along b is made of +0.0030 from spin–orbit coupling in second variation and +0.0252 from the dipolar fields between the atoms (without a sample's shape). Half the change in each element's spin–orbit energy is Cs +0.0002, Mn +0.0024, Sn +0.0006, O −0.0001. That splits what two elements cause together equally between them, and would add up to the first part if second order were exact.", "Orbital moments projected on orthogonalised (Löwdin) atomic orbitals are all under 0.002 μB.", "The dipolar part is summed over the spin density of the run without spin–orbit coupling. It leaves out each atom's field on itself, taking an atom to be all the points that lie nearest to it. With touching spheres as the atoms, it would be +0.0243 meV per magnetic atom, in place of +0.0252.", "In its projected form, r²SCAN sees the spin density only along the direction that is being tested, so a tilt of the spins away from that direction has no exchange field.", "The finest k-mesh has 240 points, with a smearing of 0.05 eV. The directions are compared by their free energies at that smearing. The PAW data and the cutoff, of 594 eV, are the defaults of the DFT code."]}, "run_times": {"this_property": ["r²SCAN single point, 2 runs (28 atoms, spin-polarised): 25 s (30 k-points) and 59 s (24 k-points) on 8 vCPUs (Intel Xeon).", "NumPy and SciPy, dipolar sum over the spin density: 15 s on 8 vCPUs (Intel Xeon).", "r²SCAN single point with force-theorem magnetic anisotropy, continued from the converged state, 2 runs (28 atoms, 30 k-points, spin-polarised): 1.8 min and 6.8 min (240-point k-mesh for the non-self-consistent bands) on 8 vCPUs (Intel Xeon).", "Together these used 82 vCPU-minutes."]}}